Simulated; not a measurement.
{"material": "amorphous Si₀.₈La₀.₂O₁.₁₆N₀.₅ on GaN", "family": "amorphous insulators on GaN and silicon carbide", "design": {"channel": "GaN", "host": "Si", "guest": "La", "share": 0.2, "nitrogen": 0.3}, "what": "one cell of amorphous Si₀.₈La₀.₂O₁.₁₆N₀.₅", "formula": "La9N21O50Si34", "method": "Quenched from the melt with the learned potential PET-MAD, which also gave the vibrations, and relaxed with its cell in r²SCAN (our DFT code). The gap with vibrations is from one snapshot, so its difference from the gap at rest is noisy. A gap is at Γ. It passes over one filled level for every 20 anions, and up to as many empty ones that are spread over fewer than ten atoms. The optical permittivity is from r²SCAN in VASP.", "check_against_measurements": {"summary": "Barriers for holes were compared with 18 photoemission values from three groups, mostly of simple oxides on GaN. A change of insulator within one group's values was 0.63 eV off, against 1.03 eV for predicting no change, but among the metal oxides alone it was hardly better than predicting no change. Barriers for electrons failed the same check (1.6 eV off, no better than no change), and oxynitrides, the interface's own dipole and the other properties are unchecked.", "properties": {"barrier for holes": {"bar": "missed, with an error in a change of 0.63 eV, where 0.5 was allowed and predicting no change gives 1.03", "least_change_taken_as_resolved": "0.65 eV"}}, "failed": {"barrier for electrons": "an error in a change of 1.63 eV, against a bar of 0.50 and 1.60 for predicting no change"}}, "known_limit": "Against 12 measured cases on GaN and SiC, ten of this method's conduction edges were within about 0.8 eV, as often high as low. MgO's was about 3 eV too low, and that of an oxide of Al and Ti 1.5 eV too high. So a change in the barrier for electrons between insulators was no better than predicting none.", "caveats": ["By our own rule, a cell is partly crystallised if its cations' strongest Bragg peak is over half a perfect crystal's. Glassy ones have 0.15 to 0.4 of it, and some lie between.", "The hybrid's gaps of these glasses can miss those of real films by about 2 eV either way. Silica's is 9.9 eV against a measured 8.9 (Afanas'ev and Stesmans, 2000), and MgO's barriers on GaN are 2.3 eV for holes and 0.1 for electrons, against a measured 1.2 and 2.8 (Supardan and colleagues, 2019)."], "quench_ps": 13.8, "partly_crystallised": false, "density_g_cm3": 3.405, "optical_permittivity_zz": 3.028, "gap_ev": {"r2scan": 3.447, "hse06": 5.419, "dielectric_dependent_pbe0": 6.992, "dielectric_dependent_pbe0_with_vibrations": 6.381}, "cations": {"La": {"anions_around": 6.778, "median_bond_angstrom": 2.558}, "Si": {"anions_around": 4.0, "median_bond_angstrom": 1.663}}, "largest_force_left_ev_angstrom": 0.054, "structure_from_learned_potential": {"lattice_angstrom": [[11.769, 0.0, 0.0], [0.0, 11.769, 0.0], [0.0, 0.0, 11.769]], "sites_fractional": [["O", 0.6833, 0.0041, 0.2628], ["O", 0.8596, 0.4744, 0.3332], ["O", 0.4498, 0.1734, 0.8419], ["Si", 0.1936, 0.3321, 0.8799], ["N", 0.3439, 0.9968, 0.9574], ["Si", 0.193, 0.1508, 0.0657], ["Si", 0.1151, 0.3506, 0.4795], ["O", 0.5913, 0.7881, 0.5517], ["Si", 0.7881, 0.9599, 0.1791], ["Si", 0.4003, 0.133, 0.2014], ["O", 0.9709, 0.2933, 0.7657], ["O", 0.8874, 0.0382, 0.442], ["N", 0.049, 0.5566, 0.7781], ["N", 0.0922, 0.807, 0.2895], ["O", 0.0606, 0.2414, 0.5485], ["Si", 0.9223, 0.6782, 0.0557], ["Si", 0.387, 0.0706, 0.4474], ["Si", 0.5638, 0.736, 0.8816], ["O", 0.3546, 0.6145, 0.0945], ["Si", 0.4597, 0.9428, 0.028], ["O", 0.4373, 0.4354, 0.2547], ["La", 0.2802, 0.435, 0.1365], ["Si", 0.7368, 0.2894, 0.6505], ["Si", 0.8603, 0.3165, 0.8511], ["O", 0.4782, 0.9546, 0.6424], ["N", 0.1985, 0.1751, 0.8963], ["O", 0.5747, 0.6056, 0.938], ["O", 0.6025, 0.5685, 0.62], ["Si", 0.5266, 0.6858, 0.618], ["O", 0.1969, 0.3843, 0.7504], ["N", 0.874, 0.2553, 0.9843], ["O", 0.3049, 0.3834, 0.9409], ["La", 0.368, 0.484, 0.4417], ["O", 0.9547, 0.391, 0.1557], ["N", 0.2861, 0.9905, 0.5124], ["O", 0.8775, 0.4524, 0.8882], ["Si", 0.3363, 0.7102, 0.9956], ["N", 0.7347, 0.2957, 0.7934], ["La", 0.6191, 0.0879, 0.7718], ["N", 0.5377, 0.3847, 0.4797], ["O", 0.8789, 0.2476, 0.323], ["La", 0.5362, 0.6639, 0.1658], ["N", 0.7732, 0.0378, 0.9018], ["O", 0.7304, 0.8821, 0.0814], ["O", 0.503, 0.7027, 0.7565], ["Si", 0.0078, 0.5023, 0.8991], ["Si", 0.2787, 0.7095, 0.5837], ["La", 0.086, 0.9352, 0.4621], ["La", 0.7207, 0.1792, 0.3924], ["N", 0.4054, 0.6622, 0.5473], ["O", 0.9328, 0.6658, 0.195], ["O", 0.0576, 0.3747, 0.3566], ["Si", 0.6976, 0.9252, 0.9509], ["O", 0.281, 0.8232, 0.674], ["Si", 0.9782, 0.7985, 0.2057], ["Si", 0.5485, 0.948, 0.2797], ["O", 0.573, 0.9963, 0.9723], ["N", 0.6245, 0.2141, 0.6068], ["O", 0.6704, 0.5507, 0.4098], ["O", 0.8494, 0.2068, 0.6096], ["O", 0.991, 0.0835, 0.9362], ["O", 0.0892, 0.4584, 0.5643], ["O", 0.2276, 0.6023, 0.6663], ["O", 0.511, 0.216, 0.2227], ["Si", 0.2166, 0.9311, 0.9877], ["La", 0.1397, 0.7329, 0.8271], ["O", 0.34, 0.1109, 0.3245], ["O", 0.0246, 0.6059, 0.9903], ["O", 0.5337, 0.3973, 0.0689], ["N", 0.4636, 0.7931, 0.9934], ["O", 0.0421, 0.0973, 0.7125], ["Si", 0.9803, 0.2106, 0.6545], ["O", 0.2232, 0.5915, 0.3014], ["La", 0.439, 0.4779, 0.8227], ["O", 0.2976, 0.0419, 0.7382], ["Si", 0.7267, 0.4882, 0.2985], ["N", 0.5139, 0.99, 0.4184], ["O", 0.9359, 0.8849, 0.5892], ["Si", 0.5417, 0.352, 0.2013], ["O", 0.5577, 0.8139, 0.2712], ["O", 0.8813, 0.8883, 0.2515], ["O", 0.0805, 0.2188, 0.1071], ["Si", 0.335, 0.9524, 0.6397], ["N", 0.0788, 0.3848, 0.9571], ["Si", 0.9936, 0.3091, 0.0526], ["O", 0.4207, 0.1821, 0.5227], ["N", 0.4575, 0.9958, 0.1694], ["Si", 0.0866, 0.0773, 0.8422], ["N", 0.1807, 0.7405, 0.4854], ["Si", 0.501, 0.2831, 0.5764], ["O", 0.1611, 0.0168, 0.0812], ["O", 0.1393, 0.9501, 0.8664], ["O", 0.9735, 0.8108, 0.0624], ["O", 0.75, 0.4067, 0.5755], ["O", 0.7042, 0.5749, 0.193], ["Si", 0.8629, 0.1054, 0.9854], ["Si", 0.1362, 0.4965, 0.6867], ["Si", 0.1659, 0.703, 0.3509], ["Si", 0.9347, 0.3667, 0.2944], ["O", 0.4382, 0.3579, 0.6763], ["La", 0.7147, 0.4723, 0.021], ["N", 0.7025, 0.9824, 0.5733], ["N", 0.6677, 0.8257, 0.8581], ["Si", 0.3384, 0.1022, 0.8566], ["O", 0.8501, 0.0683, 0.1197], ["O", 0.8079, 0.6427, 0.9986], ["O", 0.2468, 0.3404, 0.4581], ["Si", 0.6394, 0.4756, 0.5221], ["Si", 0.8356, 0.961, 0.5406], ["O", 0.3107, 0.6369, 0.8801], ["N", 0.6735, 0.3624, 0.2554], ["Si", 0.576, 0.9251, 0.5404], ["N", 0.222, 0.794, 0.0074], ["N", 0.3083, 0.2055, 0.1201]]}, "structure_after_r2scan": {"lattice_angstrom": [[12.228, 0.036, 0.169], [0.036, 11.41, -0.103], [0.169, -0.103, 11.534]], "sites_fractional": [["O", 0.6799, 0.0113, 0.2397], ["O", 0.8298, 0.5015, 0.2978], ["O", 0.443, 0.1954, 0.8561], ["Si", 0.1901, 0.327, 0.889], ["N", 0.3565, 0.9951, 0.9637], ["Si", 0.1943, 0.1505, 0.0743], ["Si", 0.0951, 0.34, 0.4572], ["O", 0.5867, 0.7908, 0.5338], ["Si", 0.7939, 0.9541, 0.1788], ["Si", 0.3982, 0.1294, 0.2021], ["O", 0.9574, 0.2595, 0.7508], ["O", 0.814, 0.0647, 0.4063], ["N", 0.0614, 0.551, 0.7667], ["N", 0.0885, 0.8185, 0.3114], ["O", 0.0485, 0.2241, 0.5286], ["Si", 0.9431, 0.6753, 0.0656], ["Si", 0.3997, 0.0695, 0.4499], ["Si", 0.56, 0.7312, 0.8681], ["O", 0.3664, 0.6136, 0.1236], ["Si", 0.4697, 0.9336, 0.0286], ["O", 0.4245, 0.4274, 0.2609], ["La", 0.2578, 0.4315, 0.1687], ["Si", 0.7293, 0.2896, 0.6487], ["Si", 0.8617, 0.3071, 0.846], ["O", 0.4882, 0.9612, 0.6464], ["N", 0.204, 0.1693, 0.9082], ["O", 0.5722, 0.5891, 0.8972], ["O", 0.5968, 0.5698, 0.6156], ["Si", 0.5222, 0.6883, 0.6059], ["O", 0.2097, 0.3717, 0.7561], ["N", 0.88, 0.247, 0.9823], ["O", 0.2824, 0.3835, 0.9672], ["La", 0.3473, 0.4333, 0.4731], ["O", 0.9661, 0.4033, 0.1516], ["N", 0.3064, 0.9837, 0.5185], ["O", 0.8816, 0.4503, 0.8762], ["Si", 0.3555, 0.6984, 0.0125], ["N", 0.7365, 0.2983, 0.7942], ["La", 0.6253, 0.0858, 0.7863], ["N", 0.5385, 0.3759, 0.4718], ["O", 0.8544, 0.2687, 0.2982], ["La", 0.4847, 0.6552, 0.2807], ["N", 0.7797, 0.0281, 0.9015], ["O", 0.7475, 0.8699, 0.0777], ["O", 0.4956, 0.7249, 0.7409], ["Si", 0.0074, 0.4974, 0.8868], ["Si", 0.2906, 0.7057, 0.5814], ["La", 0.1208, 0.9604, 0.4729], ["La", 0.6885, 0.2066, 0.3524], ["N", 0.4097, 0.6574, 0.521], ["O", 0.9602, 0.6601, 0.206], ["O", 0.0059, 0.4057, 0.3812], ["Si", 0.7064, 0.9104, 0.9505], ["O", 0.3013, 0.8168, 0.6807], ["Si", 0.9833, 0.8028, 0.2203], ["Si", 0.5576, 0.9534, 0.274], ["O", 0.5836, 0.9878, 0.978], ["N", 0.615, 0.2158, 0.6211], ["O", 0.6499, 0.5571, 0.401], ["O", 0.8311, 0.1935, 0.6], ["O", 0.9974, 0.0667, 0.9255], ["O", 0.1338, 0.4344, 0.5578], ["O", 0.2484, 0.5887, 0.6614], ["O", 0.5064, 0.2156, 0.217], ["Si", 0.2344, 0.925, 0.9973], ["La", 0.1713, 0.7163, 0.8421], ["O", 0.3439, 0.1062, 0.3309], ["O", 0.0336, 0.6039, 0.9816], ["O", 0.5158, 0.3891, 0.0486], ["N", 0.4705, 0.785, 0.9872], ["O", 0.0856, 0.0924, 0.7098], ["Si", 0.979, 0.1652, 0.6409], ["O", 0.2179, 0.5932, 0.3192], ["La", 0.4423, 0.4324, 0.8594], ["O", 0.3138, 0.0451, 0.7456], ["Si", 0.7007, 0.5076, 0.2754], ["N", 0.5286, 0.003, 0.4184], ["O", 0.9416, 0.0292, 0.5868], ["Si", 0.5255, 0.3562, 0.1842], ["O", 0.5708, 0.8163, 0.2702], ["O", 0.876, 0.8808, 0.2608], ["O", 0.0821, 0.2208, 0.1097], ["Si", 0.3532, 0.9491, 0.6487], ["N", 0.0678, 0.3746, 0.9434], ["Si", 0.9921, 0.3058, 0.0504], ["O", 0.4142, 0.1923, 0.5231], ["N", 0.4591, 0.9907, 0.1719], ["Si", 0.1046, 0.0668, 0.8451], ["N", 0.1849, 0.7527, 0.5021], ["Si", 0.5031, 0.2828, 0.5811], ["O", 0.1699, 0.012, 0.0906], ["O", 0.1608, 0.9386, 0.8738], ["O", 0.9886, 0.813, 0.0744], ["O", 0.7398, 0.4037, 0.5618], ["O", 0.6532, 0.6009, 0.1851], ["Si", 0.873, 0.093, 0.9811], ["Si", 0.1557, 0.4838, 0.6866], ["Si", 0.1592, 0.7087, 0.3682], ["Si", 0.9119, 0.3903, 0.2847], ["O", 0.4246, 0.3677, 0.6642], ["La", 0.7026, 0.5027, 0.0055], ["N", 0.7036, 0.9849, 0.5999], ["N", 0.6715, 0.8103, 0.8552], ["Si", 0.3446, 0.1073, 0.8686], ["O", 0.8653, 0.0579, 0.1186], ["O", 0.8293, 0.6404, 0.0177], ["O", 0.2059, 0.3248, 0.3794], ["Si", 0.631, 0.4747, 0.5148], ["Si", 0.812, 0.0499, 0.5408], ["O", 0.3286, 0.6153, 0.8983], ["N", 0.6544, 0.3781, 0.2268], ["Si", 0.5886, 0.9337, 0.5437], ["N", 0.2421, 0.7853, 0.0232], ["N", 0.3043, 0.205, 0.1313]]}, "run_times": ["r²SCAN and HSE06 on the channel's crystal in our DFT code (4 atoms): 11 s on 16 vCPUs (Intel Xeon).", "melt, quench and vibrations of the glass with PET-MAD, 6 runs (114 atoms): 2,198 to 2,307 s each on 4 vCPUs (AMD EPYC).", "r²SCAN relaxation of the glass in our DFT code, 6 runs (114 atoms): 199 to 964 s each on 16 vCPUs (AMD EPYC, Intel Xeon).", "levels of the glass in our DFT code, once with HSE06 and twice with dielectric-dependent PBE0, 6 runs (114 atoms): 216 to 518 s each on 16 vCPUs (AMD EPYC, Intel Xeon).", "melt and quench of the insulator on the channel with PET-MAD, 10 runs (295 atoms): 745 to 1,909 s each on 16 vCPUs (AMD EPYC, Intel Xeon).", "r²SCAN relaxation of the stack in our DFT code, 10 runs (385 atoms): 384 to 1,201 s each on 16 vCPUs (AMD EPYC, Intel Xeon)."]}